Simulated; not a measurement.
{"formula": "Co3Ga2Al2", "space_group": "R-3m", "property": "Bader charges", "method": {"name": "r²SCAN, with Bader's analysis of the density", "program": "our DFT code", "known_error": "In our tests on over 100 crystals, our DFT code's and VASP's mean charges of an element differed by 0.01 e in the median, and by about 0.3 e at most, in perchlorates, where our DFT code's match a calculation with all the electrons."}, "notes": ["A Bader charge is not an oxidation state: in a salt it's usually smaller, and in an alloy it also counts how the atoms share the space.", "Our own script averages the atoms' charges, and gives any maximum of the density on a bond between two like atoms of a non-metal or metalloid to those atoms.", "Electrons between the atoms, as in an electride, count as an atom's unless the density has a maximum there.", "The remaining notes are on the crystal's structure and ground state.", "r²SCAN puts the magnetic metals Cr, Fe and Co too low in energy beside many of their compounds, so one that has been made can seem unstable, most of all where that element is among its competing phases.", "r²SCAN can give a metal moments that are too large, or that the real one lacks, and can choose the wrong order."], "caution": "The crystal's structure or ground state is in some doubt; see the notes after the results.", "values": {"mean_charges_e": {"Co": -1.37, "Ga": 0.14, "Al": 1.92}, "mean_basin_volumes_Å3": {"Co": 16.3, "Ga": 14.8, "Al": 5.9}}, "structure": {"cell": {"a": 4.015, "c": 19.388}, "sites": [["Co", "3a", 0, 0, 0], ["Co", "6c", 0, 0, 0.2519], ["Ga", "6c", 0, 0, 0.127], ["Al", "6c", 0, 0, 0.3763]], "relaxed_in": "r²SCAN", "starting_structure": "a calculated one from the Alexandria database"}, "ground_state": {"method": "r²SCAN", "program": "our DFT code", "energy_above_hull_meV_per_atom": 92, "magnetic_order": "antiferromagnetic"}, "notes_on_the_results": {"notes": ["The remaining notes are on the crystal's structure and ground state.", "In its magnetic order, a distortion strains the crystal by up to 0.6% and shifts atoms by up to 0.03 Å, which is averaged out in the structure that is given."]}, "run_times": {"this_property": ["Our DFT code, r²SCAN single point with Bader charges (14 atoms, 648 k-points, spin-polarised): 1.9 min on 16 vCPUs (AMD EPYC)."]}}